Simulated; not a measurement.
{"formula": "Lu2PdO4", "space_group": "Cmce", "property": "relaxed structure and formation energy", "method": {"name": "r²SCAN", "program": "dft", "known_error": "On oxides and halides in our tests, it missed measured formation enthalpies by 0.07 eV per atom and volumes by 1% on average. Its competing phases and elements may have used any of our builds. Put on one zero, their energies agreed within 0.13 meV per atom in nine of ten, but about one magnetic run in fifty ended in another state."}, "notes": ["A learned potential took the relaxation's first steps, and DFT finished it. No distortion of lower symmetry was looked for, except any that an order of spins or orbitals brings, so the crystal may be unstable against one.", "The hull is built from a list of measured and predicted phases of these elements, in the same method. Most of those were relaxed by a learned potential and then loosely by DFT, which in a few left the potential's cell as it was.", "In our tests the cohesive energies of 22 transition metals missed by 0.4 eV per atom on average, and a compound carries its elements' errors in proportion.", "A label such as O1 counts that element's sites, in the structure's order.", "The formation energy is relative to hcp Lu (ferromagnetic in r²SCAN, unlike the real metal; the moments lower that metal by about 25 meV per Lu atom), fcc Pd (ferromagnetic in r²SCAN, unlike the real metal; the moments lower that metal by about 10 meV per Pd atom) and O₂ molecules.", "Our list of phases has no other structure of this formula, so none was compared.", "The relaxed crystal is itself among the listed phases, one from the Materials Project."], "caution": "Some of these results are doubtful; see the notes after them.", "structure": {"cell": {"a": 11.615, "b": 5.503, "c": 5.499}, "sites": [["Lu", "8d", 0.3397, 0, 0], ["Pd", "4a", 0, 0, 0], ["O", "8e", 0.25, 0.2399, 0.25], ["O", "8f", 0, 0.1724, 0.6724]], "relaxed_in": "r²SCAN", "before_relaxation": {"source": "a calculated one from the Materials Project", "space_group": "Cmce", "cell": {"a": 11.653, "b": 5.535, "c": 5.531}, "sites": [["Lu", "8d", 0.3384, 0, 0], ["Pd", "4a", 0, 0, 0], ["O", "8e", 0.25, 0.2406, 0.25], ["O", "8f", 0, 0.1684, 0.6685]]}}, "values": {"formation_energy_eV_per_atom": -2.889, "energy_above_hull_meV_per_atom": 35, "cohesive_energy_eV_per_atom": 6.34, "band_gap_eV": 0.75, "gap_is_direct": false, "least_direct_gap_eV": 0.79, "density_g_per_cm3": 9.83, "volume_Å3_per_atom": 12.55, "magnetic_order": "none", "dimensions_of_bonding": 3, "is_polar": false, "nearest_neighbours_Å": {"Pd–O": 2.04, "Lu–O": 2.17}, "neighbours": {"Lu": "6 O (2 at 2.17, 2 at 2.24 and 2 at 2.29 Å)", "Pd": "4 O at 2.04 Å [PdO₄ square]", "O1": "4 Lu (2 at 2.17 and 2 at 2.24 Å)", "O2": "2 Pd at 2.04 Å (146° apart) and 2 Lu at 2.29 Å"}, "shortest_distances_of_other_pairs_Å": {"Lu–Pd": 3.32, "Lu–Lu": 3.45, "Pd–Pd": 3.89}, "lowest_mixture_of_other_formulas": [{"formula": "Lu2O3", "space_group": "Ia-3", "share_of_atoms": 0.714, "formation_energy_eV_per_atom": -3.86, "structure_is_from": "the Materials Project"}, {"formula": "PdO", "space_group": "P4_2/mmc", "share_of_atoms": 0.286, "formation_energy_eV_per_atom": -0.586, "structure_is_from": "the Materials Project"}], "energy_above_that_mixture_meV_per_atom": 35}, "notes_on_the_results": {"notes": ["Through its 6 O, Lu shares edges with 5 Lu, and corners with 4 Lu (Lu–O–Lu 124°) and 4 Pd. Through its 4 O, Pd shares corners with 8 Lu and 4 Pd (Pd–O–Pd 146°).", "No moments survive from a start with parallel spins.", "The band gap is indirect, from the zone-boundary point k = (0.5, 0.5, 0.5) to the zone-boundary point k = (1, 0, 0). The least direct gap lies at the zone-boundary point k = (1, 0, 0). Here k is in the reciprocal axes of the conventional cell.", "In our tests on compounds of Rh, Ir, Pd, Pt or Au with oxygen or a halogen, so narrow a gap in r²SCAN was typically 45 to 65% narrower than HSE06's, which may itself be too wide."]}, "run_times": {"relaxation_and_ground_state": ["The learned potential PET-MAD, first guess at the structure, which DFT may not use (14 atoms): 14 s on 4 vCPUs (Intel Xeon).", "r²SCAN single point, 3 runs (14 atoms): from 26 s (48 k-points, spin-polarised) to 31 s (240 k-points) on 4 vCPUs (Intel Xeon), summing to 87 s.", "r²SCAN relaxation (14 atoms, 120 k-points, 5 steps): 4 s on 16 vCPUs (AMD EPYC).", "r²SCAN single point with band energies (14 atoms, 128 k-points, bands at 134 k-points): 47 s on 16 vCPUs (Intel Xeon).", "r²SCAN single point with band energies (14 atoms, 128 k-points, bands at 28 k-points): 28 s on 4 vCPUs (Intel Xeon).", "Together these used 22 vCPU-minutes."]}}